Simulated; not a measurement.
{"formula": "BaAu2Al2", "space_group": "I4/mmm", "property": "orbital make-up of the electronic states", "method": {"name": "r²SCAN, with Löwdin's projections of the states", "program": "our DFT code", "known_error": "In our tests on 61 crystals, our DFT code and VASP agreed within 0.05 eV on a centre and 1 point on a share nine times in ten, but another choice of orbitals often changes a share by 10 to 60% of itself, and typically moves a centre by 0.1 eV, or by 0.3 for an early metal's d and 0.7 for a metal's p."}, "notes": ["Our DFT code projects the states on free atoms' orbitals, made orthogonal by Löwdin's method, and our own script averages over energy, so counts and shares are approximate.", "A shell's centre is the mean energy of the middle 80% of its filled states, over all its element's atoms, and its marks are the means around their 10% and 90% points. Its count includes its share of the bonds, so a formally empty shell has one too.", "Energies are from the Fermi level, and states are counted down to −12 eV, or −17 for Ba 5p and Al 3p. A shell may have gaps between its marks, so its centre is a mean and needn't be a level. Weight in a distant band can pull a mark far out, and the centre too.", "Densities of states are of both spins, and are converged to about 5%, except beside narrow peaks and in dips. Those at the Fermi level are averaged over about 0.1 eV, so beside a steep edge they take in its tail.", "The rest of the states lies in shells that aren't named, such as most elements' outer s, or in no orbital, as between the atoms. Most metals' empty p shells aren't projected on, so their neighbours' counts and shares take in part of that weight.", "The empty d shell of Ba is projected on for the shares, and not for the counts.", "The d shell of Ba is wide enough to take in part of the neighbours' states, so its weight at the Fermi level can be too high.", "These states are calculated without spin–orbit coupling, which would split Au 5d and Ba 5p."], "caution": "The crystal's structure or ground state is in some doubt; see the notes after the results.", "values": {"filled_shells": {"Ba 5p": {"electrons_per_atom": 6.0, "centre_eV": -13.51, "lower_mark_eV": -13.6, "upper_mark_eV": -12.7}, "Au 5d": {"electrons_per_atom": 9.7, "centre_eV": -5.1, "lower_mark_eV": -6.2, "upper_mark_eV": -4.0}, "Al 3p": {"electrons_per_atom": 2.5, "centre_eV": -2.79, "lower_mark_eV": -7.0, "upper_mark_eV": -0.3}}, "states_at_the_fermi_level_per_eV_per_atom": 0.6, "mean_states_per_eV_per_atom_in_ranges_from_the_fermi_level": {"−1.5 to 0 eV": 0.45, "−0.3 to 0 eV": 0.62, "0 to 0.3 eV": 0.61, "0 to 1.5 eV": 0.43}, "shares_at_the_fermi_level_percent": {"Al 3p": 49, "Ba 5d": 27, "Au 5d": 7, "the rest": 16}, "states_at_the_fermi_level_per_eV_per_atom_of_its_element": {"Ba 5d": 0.79, "Au 5d": 0.11, "Al 3p": 0.74}}, "structure": {"cell": {"a": 4.701, "c": 10.627}, "sites": [["Ba", "2a", 0, 0, 0], ["Au", "4d", 0, 0.5, 0.25], ["Al", "4e", 0, 0, 0.3602]], "relaxed_in": "r²SCAN", "starting_structure": "a calculated one from the Open Quantum Materials Database"}, "ground_state": {"method": "r²SCAN", "program": "our DFT code", "energy_above_hull_meV_per_atom": 112, "magnetic_order": "none"}, "notes_on_the_results": {"notes": ["Within 1.5 eV of the Fermi level the density of states, per eV and atom and averaged over about 0.1 eV, is highest (0.63) at −0.20 eV. It stays above half of that from −1.33 to +1.48 eV. Within 1.5 eV of the Fermi level it is lowest (0.23) at the lower end of that range.", "The remaining notes are on the crystal's structure and ground state.", "Another structure of this formula, one built by analogy with a form of BaPt₂Ga₂, in space group C2/c, lies 112 meV per atom below the crystal."]}, "run_times": {"this_property": ["Our DFT code, r²SCAN single point with density of states, 2 runs (5 atoms, 8×8×8 k-mesh, 15×15×15 k-mesh for the density of states): 20 to 28 s each on 4 vCPUs (AMD EPYC).", "Of these, the runs added for the analysis of the shells (methods run: r²SCAN) used 80 vCPU-seconds.", "Of these, the runs added for the analysis of the Fermi level (methods run: r²SCAN) used 1.9 vCPU-minutes.", "A calculation may also rest on runs that weren't added for it."]}}